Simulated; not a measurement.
{"series": "The intrinsic stacking fault on (1 1 1) in zinc-blende BN, by normal strain", "what_changes": "the normal strain", "about": "These values are gathered from the members' own records, and the series may have further members that aren't given here. A pair of members is compared in the methods that have both. The methods disagree on it if two put it in opposite orders, each by more than any stated margin, and it's otherwise too close to tell if one is within that margin. Signs are counted likewise. A percentage is null where the mean size is within the margin. Agreement between methods doesn't show that they're right.", "quantities": [{"quantity": "the fault's energy, in mJ/m²", "methods_and_checks": [{"for": ["−3% of normal strain", "+3% of normal strain"], "about": "r²SCAN relaxed a member in the DFT code, with plane waves and PAW, and any other functional is a single point on that structure, scaled to its own volume but for HSE06 and TASK. The strain lies along the normal, with the plane's lattice held. Every functional's energy is at r²SCAN's constant normal stress, and counts the work done against that, which is most of the strain's effect, so their agreement on it says little. Against measured intrinsic, I2 and single Shockley faults in 20 semiconductors, the median error was 10% (6 mJ/m²) in r²SCAN, 11% in HSE06, 18% in PBEsol and 29% in LDA. r²SCAN missed by a factor of 1.7 to 4.6 in ZnO, where it was low, and in GaN, InN, BeO, ZnS and ZnSe, where it was high. Other stackings' energies weren't checked. The effect of strain or of carriers hasn't been checked against measurements."}, {"for": ["none"], "about": "r²SCAN relaxed a member in the DFT code, with plane waves and PAW, and any other functional is a single point on that structure, scaled to its own volume but for HSE06 and TASK. Against measured intrinsic, I2 and single Shockley faults in 20 semiconductors, the median error was 10% (6 mJ/m²) in r²SCAN, 11% in HSE06, 18% in PBEsol and 29% in LDA. r²SCAN missed by a factor of 1.7 to 4.6 in ZnO, where it was low, and in GaN, InN, BeO, ZnS and ZnSe, where it was high. Other stackings' energies weren't checked."}], "members": [{"member": "−3% of normal strain", "r2SCAN": 341.0, "HSE06": 340.0, "PBEsol": 312.0, "LDA": 329.0}, {"member": "none", "r2SCAN": 208.0, "HSE06": 209.0, "PBEsol": 178.0, "LDA": 191.0}, {"member": "+3% of normal strain", "r2SCAN": 110.0, "HSE06": 113.0, "PBEsol": 81.4, "LDA": 91.8}], "agreement": {"margin": 2.0, "all methods": {"on_each_member's_sign": {"agree": 3, "disagree": 0}, "on_each_pair's_order": {"agree": 3, "disagree": 0}}, "HSE06 against r2SCAN": {"on_each_member's_sign": {"agree": 3, "disagree": 0}, "on_each_pair's_order": {"agree": 3, "disagree": 0}, "mean_difference": 1.0, "mean_absolute_difference_as_percent_of_the_mean_size": 0.8, "mean_absolute_difference_in_changes_between_members_as_percent_of_their_mean_size": 1.7}, "PBEsol against r2SCAN": {"on_each_member's_sign": {"agree": 3, "disagree": 0}, "on_each_pair's_order": {"agree": 3, "disagree": 0}, "mean_difference": -29.2, "mean_absolute_difference_as_percent_of_the_mean_size": 13.3, "mean_absolute_difference_in_changes_between_members_as_percent_of_their_mean_size": 0.6}, "LDA against r2SCAN": {"on_each_member's_sign": {"agree": 3, "disagree": 0}, "on_each_pair's_order": {"agree": 3, "disagree": 0}, "mean_difference": -15.7, "mean_absolute_difference_as_percent_of_the_mean_size": 7.2, "mean_absolute_difference_in_changes_between_members_as_percent_of_their_mean_size": 2.7}}}, {"quantity": "the narrowing of the gap in the repeated cell, in eV", "methods_and_checks": [{"for": ["−3% of normal strain", "+3% of normal strain"], "about": "Repeating the fault confines an edge that it doesn't bind, which lessens a narrowing or makes it negative. A lone fault has no such part. r²SCAN relaxed a member in the DFT code, with plane waves and PAW, and any other functional is a single point on that structure, scaled to its own volume but for HSE06 and TASK. Against 12 measured falls of an exciton's energy at stacking faults, HSE06's narrowing had a median error of 23% (0.03 eV). It was within 15% for six of seven faults in 4H-SiC and 78% too large for the (4,1) fault, and 31 to 52% too small in GaN, ZnO and GaAs. Other boundaries' levels weren't checked. Cells half as long again moved five narrowings by 0.02 eV (14%) on average, and more than doubled 3C-SiC's, which is polar. The effect of strain or of carriers hasn't been checked against measurements."}, {"for": ["none"], "about": "Repeating the fault confines an edge that it doesn't bind, which lessens a narrowing or makes it negative. A lone fault has no such part. r²SCAN relaxed a member in the DFT code, with plane waves and PAW, and any other functional is a single point on that structure, scaled to its own volume but for HSE06 and TASK. Against 12 measured falls of an exciton's energy at stacking faults, HSE06's narrowing had a median error of 23% (0.03 eV). It was within 15% for six of seven faults in 4H-SiC and 78% too large for the (4,1) fault, and 31 to 52% too small in GaN, ZnO and GaAs. Other boundaries' levels weren't checked. Cells half as long again moved five narrowings by 0.02 eV (14%) on average, and more than doubled 3C-SiC's, which is polar."}], "members": [{"member": "−3% of normal strain", "HSE06": -0.046, "r2SCAN": -0.045, "TASK": -0.044}, {"member": "none", "HSE06": 0.0, "r2SCAN": -0.001, "TASK": 0.0}, {"member": "+3% of normal strain", "HSE06": -0.002, "r2SCAN": -0.003, "TASK": -0.001}], "agreement": {"margin": 0.01, "all methods": {"on_each_member's_sign": {"agree": 1, "disagree": 0, "too_close_to_tell": 2}, "on_each_pair's_order": {"agree": 2, "disagree": 0, "too_close_to_tell": 1}}, "r2SCAN against HSE06": {"on_each_member's_sign": {"agree": 1, "disagree": 0, "too_close_to_tell": 2}, "on_each_pair's_order": {"agree": 2, "disagree": 0, "too_close_to_tell": 1}, "mean_difference": -0.000333, "mean_absolute_difference_as_percent_of_the_mean_size": 6.3, "mean_absolute_difference_in_changes_between_members_as_percent_of_their_mean_size": 4.3}, "TASK against HSE06": {"on_each_member's_sign": {"agree": 1, "disagree": 0, "too_close_to_tell": 2}, "on_each_pair's_order": {"agree": 2, "disagree": 0, "too_close_to_tell": 1}, "mean_difference": 0.001, "mean_absolute_difference_as_percent_of_the_mean_size": 6.3, "mean_absolute_difference_in_changes_between_members_as_percent_of_their_mean_size": 4.3}}}]}